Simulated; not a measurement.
{"formula": "CaPt2SnSb", "space_group": "P2_1/m", "property": "Mössbauer parameters", "of": {"nucleus": "121Sb"}, "method": {"name": "r²SCAN", "program": "dft", "known_error": "In our tests its isomer shifts missed 16 measured ones by 0.5 mm/s on average, and its quadrupole couplings missed 83 measured ones of various elements, three of them Sb's, by 10% in the median."}, "notes": ["The parameters are for atoms at rest. Velocities are for the γ ray of 37.13 keV. The coupling is eQVzz, for the ground level's tabulated quadrupole moment Q of −543 mb (Stone, IAEA, INDC(NDS)-0833, 2021).", "The isomer shift is against InSb, from the density at the nucleus by a straight line that is fitted to the measured shifts of 16 sites. In our tests that line put InSb itself at +0.47 mm/s, and not at zero. How well it ranks similar crystals hasn't been tested.", "Spin–orbit coupling is left out, which can move the gradients at and beside Pt, Sn and Sb. In our tests it moved some heavy elements' by next to nothing, and Bi's in Bi₂Se₃ by over half."], "values": {"sites": {"Sb": {"isomer_shift_mm_per_s": 1.62, "quadrupole_coupling_mm_per_s": -1.29, "Vzz_1e21_V_per_m2": 2.95, "asymmetry": 0.31, "Vzz_axis": "towards a neighbouring Pt"}}}, "structure": {"cell": {"a": 4.63, "b": 4.536, "c": 10.666, "beta": 93.24}, "sites": [["Ca", "2e", 0.2401, 0.25, 0.2405], ["Pt", "2e", 0.2695, 0.25, 0.6311], ["Pt", "2e", 0.81, 0.25, 0.0035], ["Sn", "2e", 0.7528, 0.25, 0.5026], ["Sb", "2e", 0.2941, 0.25, 0.875]], "relaxed_in": "r²SCAN", "starting_structure": "a calculated one from the Open Quantum Materials Database"}, "ground_state": {"method": "r²SCAN", "program": "dft", "energy_above_hull_meV_per_atom": 79, "magnetic_order": "none"}, "notes_on_the_results": {"notes": ["By Löwdin's projections, Sb's valence shell holds 1.60 s and 3.54 p electrons, of which the p orbital along the axis of Vzz holds 1.16 electrons, and the two across it 1.19 each on average. These counts move charge from anions to cations, so they compare only between sites with like neighbours, and to about 0.03 electron. In our tests an imbalance of under 0.2 electron followed the gradient poorly. In a few test crystals an s electron was worth about −19 mm/s of shift, and a p electron +1."]}, "run_times": {"this_property": ["r²SCAN single point with electric field gradients, 2 runs (10 atoms): 13 s (864 k-points) and 45 s (1,872 k-points) on 16 vCPUs.", "r²SCAN single point (10 atoms, 432 k-points): 25 s on 16 vCPUs (Intel Xeon).", "Together these used 22 vCPU-minutes."]}}